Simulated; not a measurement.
{"formula": "DyMoO4Cl", "space_group": "C2/m", "property": "point defect", "of": {"defect": "Dy vacancy"}, "method": {"name": "r²SCAN supercell at one k-point, searched from several starting structures in PBEsol, corrected for its size, and set against HSE06's band edges", "program": "VASP 6.6.1, with our DFT code for the band edges and the permittivity, and pydefect 0.10.1 for the correction"}, "notes": ["Charges from +1 to −3 were calculated, in a supercell of 56 atoms whose images lie 9.9 Å apart. There, at one mean-value k-point, away from Γ, VASP relaxed 42 defect structures with PBEsol, and then, with r²SCAN, the best at each charge that the defect held. A relaxation stops, often at its first step in the second functional, once it is predicted to gain under 4 meV more in the first or 8 meV in the second, and that gain is counted. One that runs out of steps may have up to 50 meV left. The size correction (after Kumagai and Oba) uses a static permittivity of 8.2 to 9.9 by axis.", "Aligned by the mean electrostatic potential, HSE06's valence-band top lies 0.52 eV below r²SCAN's, and its conduction-band bottom 0.34 eV above r²SCAN's, whose gap is 2.95 eV with the supercell's settings. The 4f electrons of Dy are held in the core, so any band edge, level or trapping that they would bring is left out. Unless it is said below, a deep level stays put while those edges move, so its depth changes by that edge's shift.", "The competing phases have Dy only as trivalent, so a real phase with another valence could raise the defect's least cost.", "The remaining notes are on the crystal's structure and ground state.", "Dy is calculated as trivalent, with its 4f electrons held in the core, so their moment and levels are left out. Its PAW file is pslibrary's, regenerated with an added f projector that was set by agreement with VASP.", "The gap in r²SCAN is usually too narrow, but the 4f levels that are left out, above all Pr's and Tb's, can really lie inside a wide gap, and make the real one narrower still."], "caution": "Some of these results are doubtful; see the notes after them.", "values": {"host_band_gap_eV": 3.8, "stable_charges": [1, -1, -2, -3], "transition_levels": [{"charges": "+1/-1", "above_valence_band_eV": 0.59, "below_conduction_band_eV": 3.21}, {"charges": "-1/-2", "above_valence_band_eV": 1.88, "below_conduction_band_eV": 1.93}, {"charges": "-2/-3", "above_valence_band_eV": 2.28, "below_conduction_band_eV": 1.53}], "formation_energy_with_fermi_level_at_valence_band_top_eV": {"+1": 5.51, "0": 6.63, "-1": 6.7, "-2": 8.58, "-3": 10.85}, "formation_energy_with_fermi_level_in_mid_gap_eV": 4.78, "growth_for_these_energies": {"favours_the_defect": "most", "chemical_potentials_from_elements_at_0_K_eV": {"Dy": -7.56}, "in_equilibrium_with": ["Cl₂ gas at 1000 K and 1 bar", "solid Dy₂Mo₃O₁₂ from the Materials Project"]}, "opposite_growth": {"chemical_potentials_from_elements_at_0_K_eV": {"Dy": -6.38}, "in_equilibrium_with": ["solid DyOCl from the Materials Project", "solid MoO₂ from the Materials Project", "solid Dy₂MoO₆ from the Materials Project"], "adds_to_formation_energy_eV": 1.17}, "unpaired_electrons_outside_4f_shells": {"+1": 0, "-1": 0, "-2": 1, "-3": 0}}, "structure": {"cell": {"a": 10.223, "b": 7.224, "c": 6.82, "beta": 107.25}, "sites": [["Dy", "4i", 0.2229, 0, 0.1105], ["Mo", "4i", 0.3625, 0, 0.7315], ["O", "4i", 0.2953, 0, 0.4654], ["O", "4i", 0.4584, 0, 0.2007], ["O", "8j", 0.1997, 0.3106, 0.1529], ["Cl", "4i", 0.0092, 0, 0.7636]], "relaxed_in": "r²SCAN", "starting_structure": "a calculated one from the Materials Project"}, "ground_state": {"method": "r²SCAN", "program": "our DFT code", "energy_above_hull_meV_per_atom": 0, "magnetic_order_without_4f_moments": "none"}, "notes_on_the_results": {"notes": ["The level (+1/−1) takes more than one electron at once (negative U), and there the charge 0 lies 0.52 eV higher.", "At a charge of −3, its 6 nearest O (at first 2.28 to 2.56 Å away) move about 0.15 Å outwards, and its 2 nearest Cl (at first 2.70 to 2.75 Å away) move about 0.2 Å outwards. At a charge of −2, with one unpaired electron and 95% of the atoms' spin on two Cl, its 6 nearest O (at first 2.28 to 2.56 Å away) move about 0.15 Å outwards, and its 2 nearest Cl (at first 2.70 to 2.75 Å away) move about 0.25 Å inwards. At a charge of −1, one Cl atom nearby moves 1.1 Å towards the site, and then has 1 Cl at 1.97 Å. At a charge of +1, one Cl atom nearby moves 2.2 Å towards the site, and then has 1 O at 1.66 Å, while one other Cl atom moves 1.6 Å away from the site, and 4 atoms have between them formed 1 Cl–O bond of 1.66 Å and 1 Cl–Cl bond of 2.05 Å.", "At a charge of −1 the defect can capture an electron from the conduction-band bottom, which frees 1.93 eV. Its luminescence isn't settled, since the run at a charge of −2 with the atoms held didn't finish.", "At a charge of +1 and −1 at least one starting structure didn't settle, or rearranged the whole cell, and is left out. At a charge of −1 or above, the vacancy's holes can bond the anions around it in many ways. So further starting structures brought those anions together, or moved one towards the empty site. The most promising new structures, if any, were also relaxed in r²SCAN, and count where it finds them clearly lower. A still lower one isn't ruled out.", "Cl₂ and O₂ are taken as no richer than at 1000 K and 1 bar, and all else is at 0 K. With the Fermi level less than 0.18 eV below the conduction-band bottom its energy is below zero, so it would form until it had pushed the Fermi level back.", "The size correction reaches 2.4 eV, so the energy at a charge of −3 is less sure. Only the nearest neighbours are listed, so longer bonds may be left out. In such a compound of Mo, HSE06's gap may be too wide as well as too narrow, and the levels' depths err with it. The edges' error also passes into the formation energies of charged states, and of those with a shallow or localised carrier."], "on_the_method": {"known_error": "This sort of defect wasn't checked systematically, but donors' levels deeper than 0.1 eV were 0.4 eV from measured ones on average, and anion vacancies' 0.6 eV; formation energies were 0.5 eV off for Schottky and Frenkel pairs, nearly all in halides, and a like calculation of neutral oxygen vacancies was 0.8 eV off."}}, "run_times": {"this_property": ["Our DFT code, r²SCAN single point (14 atoms, 48 k-points): 18 s on 4 vCPUs (Intel Xeon).", "Our DFT code, HSE06 single point with band energies (14 atoms, 48 k-points, bands at 5 k-points): 2.0 min on 16 vCPUs (Intel Xeon).", "Our DFT code, r²SCAN single point with band energies (14 atoms, 84 k-points, bands at 4 k-points): 22 s on 4 vCPUs (Intel Xeon).", "Our DFT code, r²SCAN DFPT Γ-point phonons, permittivity and Born charges with their ground state (14 atoms, 48 k-points): 9.4 min on 16 vCPUs (Intel Xeon).", "pydefect, finite-size charge corrections, 44 runs: 2 to 4 s each on 4 vCPUs, summing to 1.7 min.", "Its runs, timed or not, include those on the perfect crystal, and any on an element, but not those behind its hull of competing phases."]}}